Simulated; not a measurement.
{"formula": "Ba2Cu5Zn12", "space_group": "R-3m", "property": "orbital make-up of the electronic states", "method": {"name": "r²SCAN, with Löwdin's projections of the states", "program": "our DFT code", "known_error": "In our tests on 61 crystals, our DFT code and VASP agreed within 0.05 eV on a centre and 1 point on a share nine times in ten, but another choice of orbitals often changes a share by 10 to 60% of itself, and typically moves a centre by 0.1 eV, or by 0.3 for an early metal's d and 0.7 for a metal's p."}, "notes": ["Our DFT code projects the states on free atoms' orbitals, made orthogonal by Löwdin's method, and our own script averages over energy, so counts and shares are approximate.", "A shell's centre is the mean energy of the middle 80% of its filled states, over all its element's atoms, and its marks are the means around their 10% and 90% points. Its count includes its share of the bonds, so a formally empty shell has one too.", "In our tests against measurement (in arXiv:1505.05245 and arXiv:2007.11150), r²SCAN put the d states of Zn and Cd 1.6 to 3.2 eV too high.", "Energies are from the Fermi level, and states are counted down to −12 eV, or −17 for Ba 5p and Zn 3d. A shell may have gaps between its marks, so its centre is a mean and needn't be a level. Weight in a distant band can pull a mark far out, and the centre too.", "Densities of states are of both spins, and are converged to about 5%, except beside narrow peaks and in dips. Those at the Fermi level are averaged over about 0.1 eV, so beside a steep edge they take in its tail.", "The empty d shell of Ba is projected on for the shares, and not for the counts.", "The d shell of Ba is wide enough to take in part of the neighbours' states, so its weight at the Fermi level can be too high.", "These states are calculated without spin–orbit coupling, which would split Ba 5p."], "caution": "Some of these results are doubtful; see the notes after them.", "structure": {"cell": {"a": 9.201, "c": 12.818}, "sites": [["Ba", "6c", 0, 0, 0.3638], ["Cu", "6c", 0, 0, 0.0999], ["Cu", "9d", 0.5, 0, 0.5], ["Zn", "18f", 0.2785, 0, 0], ["Zn", "18h", 0.1458, 0.8542, 0.1846]], "relaxed_in": "r²SCAN", "starting_structure": "a calculated one from the Alexandria database"}, "values": {"filled_shells": {"Ba 5p": {"electrons_per_atom": 6.0, "centre_eV": -13.49, "lower_mark_eV": -14.0, "upper_mark_eV": -12.5}, "Cu 3d": {"electrons_per_atom": 9.8, "centre_eV": -3.23, "lower_mark_eV": -4.1, "upper_mark_eV": -2.3}, "Zn 3d": {"electrons_per_atom": 10.0, "centre_eV": -7.53, "lower_mark_eV": -8.0, "upper_mark_eV": -7.1}}, "states_at_the_fermi_level_per_eV_per_atom": 0.31, "mean_states_per_eV_per_atom_in_ranges_from_the_fermi_level": {"−1.5 to 0 eV": 0.38, "−0.3 to 0 eV": 0.34, "0 to 0.3 eV": 0.26, "0 to 1.5 eV": 0.29}, "shares_at_the_fermi_level_percent": {"Ba 5d": 28, "Cu 3d": 6, "Zn 3d": 1, "the rest": 64}, "states_at_the_fermi_level_per_eV_per_atom_of_its_element": {"Ba 5d": 0.82, "Cu 3d": 0.073, "Zn 3d": 0.007}}, "ground_state": {"method": "r²SCAN", "program": "our DFT code", "energy_above_hull_meV_per_atom": 64, "magnetic_order": "none"}, "notes_on_the_results": {"notes": ["Within 1.5 eV of the Fermi level the density of states, per eV and atom and averaged over about 0.1 eV, is highest (0.42) at −1.30 eV. Within 1.5 eV of the Fermi level it is lowest (0.17) at +1.20 eV.", "The rest of the states lies in shells that aren't named, such as most elements' outer s, or in no orbital, as between the atoms. At the Fermi level it is so large that the named shells are a poor description. Most metals' empty p shells aren't projected on, so their neighbours' counts and shares take in part of that weight."]}, "run_times": {"this_property": ["Our DFT code, r²SCAN single point with density of states, 2 runs (19 atoms, 6×6×6 k-mesh, 10×10×10 k-mesh for the density of states): 62 to 81 s each on 16 vCPUs (Intel Xeon).", "Of these, the runs added for the analysis of the shells (methods run: r²SCAN) used 17 vCPU-minutes.", "Of these, the runs added for the analysis of the Fermi level (methods run: r²SCAN) used 22 vCPU-minutes.", "A calculation may also rest on runs that weren't added for it."]}}